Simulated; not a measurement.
{"material": "MgSe₀.₇₅Te₀.₂₅/GaSb on GaSb(110)", "family": "junctions between semiconductors of different families", "design": {"substrate": "GaSb", "face": "110", "first": "MgSe0.75Te0.25", "second": "GaSb"}, "junction": "MgSe₀.₇₅Te₀.₂₅/GaSb on GaSb(110)", "substrate": "GaSb", "face": "110", "method": "VASP. Each layer is strained to the substrate's lattice and relaxed in r²SCAN+rVV10. Its band edges are HSE06's, plus the shift that spin–orbit coupling gives the valence edge in r²SCAN. A superlattice of the two, relaxed in r²SCAN, lines them up. An alloy's conduction edge is the centre of its lowest unfolded valley. Its valence edge comes from the centre of its cell's three top levels, split again by the standard three-band formula, with its parents' calculated splitting under this strain and the cell's own strength of spin–orbit coupling.", "check_against_measurements": {"summary": "Against 14 measured junctions between families, the barrier for holes missed by 0.38 eV on average and by up to 0.75. Ten have germanium or its tin alloy as one side, six of them from one laboratory, and all ten steps came out too large in size. Only two join a III–V to a II–VI, and both came out about 0.2 eV too small. The other two, with silicon and copper chloride, came out 0.6 eV too small, and silicon-rich layers were left out of these rules after that was seen. Ten were measured on (001), where the offset depends on the interface's make-up, and all were calculated on (110). Barriers for electrons missed by 0.34 on average, their changes were no better than predicting none, and the gaps weren't scored.", "properties": {"barrier for holes": {"bar": "missed, with values 0.38 eV off on average against a bar of 0.34, though its error in a change is 0.17 where predicting no change has 0.49", "least_change_taken_as_resolved": "0.65 eV"}}, "failed": {"barrier for electrons": "an error in a change of 0.34 eV, against a bar of 0.17 and 0.33 for predicting no change"}}, "limits": "The atoms are at rest and the interfaces abrupt. Each layer is taken as coherent and uniform, whether or not it could be grown so. This method's gaps are mostly too small, by up to about 0.3 eV in cubic III–V compounds, 0.5 in cubic II–VI ones and 0.9 in ZnO, so it can close a narrow gap that is really open. Real interfaces between families mix and dope each other, which is left out. Against the centre of the top levels in cells of 256 atoms, in r²SCAN without spin–orbit coupling, an alloy's valence edge was mostly within 0.04 eV, but up to 0.12 too low in alloys of very unlike anions, whose highest, partly localised level lay up to 0.18 above it. The small cell also mixes the valleys, so the conduction edge can lie 0.3 eV above the cell's lowest level, and is then uncertain by about 0.1.", "definition": "A barrier is the step in energy that a carrier meets in passing from the first layer into the second, as the mean of the superlattice's two interfaces. For electrons it is the second layer's conduction edge less the first's, and for holes the first layer's valence edge less the second's.", "barriers_eV": {"HSE06": {"electrons": -0.243, "holes": -1.956}, "HSE06 with spin–orbit coupling": {"electrons": -0.243, "holes": -2.029}}, "alignment_as_calculated": "of type I, with both carriers in the second layer, though its smaller barrier is near enough to zero for the method's error to change the type", "first_layer": {"material": "MgSe0.75Te0.25", "cell": "one special quasirandom structure of 32 atoms", "unstrained_a_by_Vegards_law_A": 6.063, "mean_strain_in_plane_percent": 0.76, "strain_along_growth_axis_percent": -0.65, "mean_tensile_stress_in_plane_GPa": 0.7, "mean_bond_lengths_A": {"Mg–Se": 2.594, "Mg–Te": 2.76}, "band_gap_eV": {"HSE06": 3.014, "HSE06 with spin–orbit coupling": 2.865}, "HSE06_valleys_above_conduction_edge_eV": {"Γ": [0.0], "X": [0.69, 0.69, 0.69], "Δ": [0.86, 0.87, 0.85], "L": [1.42, 1.42, 1.49, 1.5]}, "splitting_of_top_two_valence_bands_from_its_parents_under_this_strain_eV": 0.055, "small_cells_own_highest_level_above_the_valence_edge_eV": 0.104, "structure_before_relaxing": {"cell_A": [[8.639, 0.0, 0.0], [0.0, 12.218, 0.0], [0.0, 0.0, 8.536]], "symbols": ["Mg", "Se", "Mg", "Se", "Mg", "Se", "Mg", "Se", "Mg", "Se", "Mg", "Se", "Mg", "Te", "Mg", "Se", "Mg", "Se", "Mg", "Se", "Mg", "Te", "Mg", "Te", "Mg", "Se", "Mg", "Se", "Mg", "Te", "Mg", "Se"], "positions_A": [[0.0, 0.0, 1.067], [0.0, 1.527, 3.201], [2.16, 3.054, 3.201], [2.16, 4.582, 1.067], [0.0, 0.0, 5.335], [0.0, 1.527, 7.469], [2.16, 3.054, 7.469], [2.16, 4.582, 5.335], [0.0, 6.109, 1.067], [0.0, 7.636, 3.201], [2.16, 9.164, 3.201], [2.16, 10.691, 1.067], [0.0, 6.109, 5.335], [0.0, 7.636, 7.469], [2.16, 9.164, 7.469], [2.16, 10.691, 5.335], [4.32, 0.0, 1.067], [4.32, 1.527, 3.201], [6.48, 3.054, 3.201], [6.48, 4.582, 1.067], [4.32, 0.0, 5.335], [4.32, 1.527, 7.469], [6.48, 3.054, 7.469], [6.48, 4.582, 5.335], [4.32, 6.109, 1.067], [4.32, 7.636, 3.201], [6.48, 9.164, 3.201], [6.48, 10.691, 1.067], [4.32, 6.109, 5.335], [4.32, 7.636, 7.469], [6.48, 9.164, 7.469], [6.48, 10.691, 5.335]]}, "structure_after_relaxing": {"cell_A": [[8.639, 0.0, 0.0], [0.0, 12.218, 0.0], [0.0, 0.0, 8.518]], "symbols": ["Mg", "Se", "Mg", "Se", "Mg", "Se", "Mg", "Se", "Mg", "Se", "Mg", "Se", "Mg", "Te", "Mg", "Se", "Mg", "Se", "Mg", "Se", "Mg", "Te", "Mg", "Te", "Mg", "Se", "Mg", "Se", "Mg", "Te", "Mg", "Se"], "positions_A": [[0.005, -0.02, 1.086], [0.006, 1.497, 3.172], [2.135, 2.973, 3.18], [2.146, 4.551, 1.118], [-0.002, 0.033, 5.304], [0.017, 1.489, 7.476], [2.039, 3.132, 7.452], [2.144, 4.539, 5.262], [0.002, 6.021, 1.195], [0.014, 7.672, 3.175], [2.137, 9.146, 3.165], [2.14, 10.736, 1.126], [0.117, 6.132, 5.223], [0.044, 7.681, 7.493], [2.187, 9.413, 7.44], [2.132, 10.743, 5.233], [4.317, -0.1, 1.19], [4.287, 1.507, 3.18], [6.467, 2.889, 3.096], [6.49, 4.56, 1.13], [4.322, -0.08, 5.199], [4.286, 1.497, 7.466], [6.58, 3.031, 7.577], [6.493, 4.559, 5.284], [4.317, 6.019, 1.189], [4.305, 7.687, 3.177], [6.504, 9.133, 3.188], [6.502, 10.723, 1.125], [4.204, 6.113, 5.22], [4.322, 7.679, 7.484], [6.506, 9.362, 7.439], [6.51, 10.737, 5.248]]}}, "second_layer": {"material": "GaSb", "cell": "four atoms", "unstrained_a_by_Vegards_law_A": 6.109, "mean_strain_in_plane_percent": 0.0, "strain_along_growth_axis_percent": 0.0, "mean_tensile_stress_in_plane_GPa": -0.1, "mean_bond_lengths_A": {"Ga–Sb": 2.645}, "band_gap_eV": {"HSE06": 0.815, "HSE06 with spin–orbit coupling": 0.593}, "HSE06_valleys_above_conduction_edge_eV": {"Γ": [-0.0], "L": [0.19, 0.19, 0.19, 0.19], "Δ": [0.55, 0.55, 0.55], "X": [0.6, 0.6, 0.6]}, "r2SCAN_splitting_of_top_two_valence_bands_eV": 0.0, "structure_before_relaxing": {"cell_A": [[4.32, 0.0, 0.0], [0.0, 6.109, 0.0], [0.0, 0.0, 4.32]], "symbols": ["Ga", "Sb", "Ga", "Sb"], "positions_A": [[0.0, 0.0, 1.08], [0.0, 1.527, 3.24], [2.16, 3.054, 3.24], [2.16, 4.582, 1.08]]}, "structure_after_relaxing": {"cell_A": [[4.32, 0.0, 0.0], [0.0, 6.109, 0.0], [0.0, 0.0, 4.32]], "symbols": ["Ga", "Sb", "Ga", "Sb"], "positions_A": [[0.0, 0.0, 1.08], [0.0, 1.527, 3.24], [2.16, 3.054, 3.24], [2.16, 4.582, 1.08]]}}, "superlattice_before_relaxing": {"cell_A": [[8.639, 0.0, 0.0], [0.0, 12.218, 0.0], [0.0, 0.0, 34.315]], "symbols": ["Mg", "Se", "Mg", "Se", "Mg", "Se", "Mg", "Se", "Mg", "Se", "Mg", "Se", "Mg", "Te", "Mg", "Se", "Mg", "Se", "Mg", "Se", "Mg", "Te", "Mg", "Te", "Mg", "Se", "Mg", "Se", "Mg", "Te", "Mg", "Se", "Mg", "Se", "Mg", "Se", "Mg", "Se", "Mg", "Se", "Mg", "Se", "Mg", "Se", "Mg", "Te", "Mg", "Se", "Mg", "Se", "Mg", "Se", "Mg", "Te", "Mg", "Te", "Mg", "Se", "Mg", "Se", "Mg", "Te", "Mg", "Se", "Ga", "Sb", "Ga", "Sb", "Ga", "Sb", "Ga", "Sb", "Ga", "Sb", "Ga", "Sb", "Ga", "Sb", "Ga", "Sb", "Ga", "Sb", "Ga", "Sb", "Ga", "Sb", "Ga", "Sb", "Ga", "Sb", "Ga", "Sb", "Ga", "Sb", "Ga", "Sb", "Ga", "Sb", "Ga", "Sb", "Ga", "Sb", "Ga", "Sb", "Ga", "Sb", "Ga", "Sb", "Ga", "Sb", "Ga", "Sb", "Ga", "Sb", "Ga", "Sb", "Ga", "Sb", "Ga", "Sb", "Ga", "Sb", "Ga", "Sb", "Ga", "Sb", "Ga", "Sb"], "positions_A": [[0.005, 12.198, 1.086], [0.006, 1.497, 3.172], [2.135, 2.973, 3.18], [2.146, 4.551, 1.118], [8.638, 0.033, 5.304], [0.017, 1.489, 7.476], [2.039, 3.132, 7.452], [2.144, 4.539, 5.262], [0.002, 6.021, 1.195], [0.014, 7.672, 3.175], [2.137, 9.146, 3.165], [2.14, 10.736, 1.126], [0.117, 6.132, 5.223], [0.044, 7.681, 7.493], [2.187, 9.413, 7.44], [2.132, 10.743, 5.233], [4.317, 12.118, 1.19], [4.287, 1.507, 3.18], [6.467, 2.889, 3.096], [6.49, 4.56, 1.13], [4.322, 12.138, 5.199], [4.286, 1.497, 7.466], [6.58, 3.031, 7.577], [6.493, 4.559, 5.284], [4.317, 6.019, 1.189], [4.305, 7.687, 3.177], [6.504, 9.133, 3.188], [6.502, 10.723, 1.125], [4.204, 6.113, 5.22], [4.322, 7.679, 7.484], [6.506, 9.362, 7.439], [6.51, 10.737, 5.248], [0.005, 12.198, 9.604], [0.006, 1.497, 11.69], [2.135, 2.973, 11.698], [2.146, 4.551, 9.636], [8.638, 0.033, 13.822], [0.017, 1.489, 15.994], [2.039, 3.132, 15.97], [2.144, 4.539, 13.78], [0.002, 6.021, 9.714], [0.014, 7.672, 11.694], [2.137, 9.146, 11.683], [2.14, 10.736, 9.644], [0.117, 6.132, 13.742], [0.044, 7.681, 16.011], [2.187, 9.413, 15.958], [2.132, 10.743, 13.751], [4.317, 12.118, 9.709], [4.287, 1.507, 11.699], [6.467, 2.889, 11.614], [6.49, 4.56, 9.648], [4.322, 12.138, 13.717], [4.286, 1.497, 15.984], [6.58, 3.031, 16.096], [6.493, 4.559, 13.802], [4.317, 6.019, 9.708], [4.305, 7.687, 11.695], [6.504, 9.133, 11.707], [6.502, 10.723, 9.644], [4.204, 6.113, 13.739], [4.322, 7.679, 16.002], [6.506, 9.362, 15.957], [6.51, 10.737, 13.766], [0.0, -0.0, 18.116], [0.0, 1.527, 20.276], [2.16, 3.054, 20.276], [2.16, 4.582, 18.116], [0.0, -0.0, 22.436], [0.0, 1.527, 24.596], [2.16, 3.054, 24.596], [2.16, 4.582, 22.436], [0.0, -0.0, 26.756], [0.0, 1.527, 28.916], [2.16, 3.054, 28.916], [2.16, 4.582, 26.756], [0.0, -0.0, 31.076], [0.0, 1.527, 33.235], [2.16, 3.054, 33.235], [2.16, 4.582, 31.076], [0.0, 6.109, 18.116], [0.0, 7.636, 20.276], [2.16, 9.164, 20.276], [2.16, 10.691, 18.116], [0.0, 6.109, 22.436], [0.0, 7.636, 24.596], [2.16, 9.164, 24.596], [2.16, 10.691, 22.436], [0.0, 6.109, 26.756], [0.0, 7.636, 28.916], [2.16, 9.164, 28.916], [2.16, 10.691, 26.756], [0.0, 6.109, 31.076], [0.0, 7.636, 33.235], [2.16, 9.164, 33.235], [2.16, 10.691, 31.076], [4.32, -0.0, 18.116], [4.32, 1.527, 20.276], [6.48, 3.054, 20.276], [6.48, 4.582, 18.116], [4.32, -0.0, 22.436], [4.32, 1.527, 24.596], [6.48, 3.054, 24.596], [6.48, 4.582, 22.436], [4.32, -0.0, 26.756], [4.32, 1.527, 28.916], [6.48, 3.054, 28.916], [6.48, 4.582, 26.756], [4.32, -0.0, 31.076], [4.32, 1.527, 33.235], [6.48, 3.054, 33.235], [6.48, 4.582, 31.076], [4.32, 6.109, 18.116], [4.32, 7.636, 20.276], [6.48, 9.164, 20.276], [6.48, 10.691, 18.116], [4.32, 6.109, 22.436], [4.32, 7.636, 24.596], [6.48, 9.164, 24.596], [6.48, 10.691, 22.436], [4.32, 6.109, 26.756], [4.32, 7.636, 28.916], [6.48, 9.164, 28.916], [6.48, 10.691, 26.756], [4.32, 6.109, 31.076], [4.32, 7.636, 33.235], [6.48, 9.164, 33.235], [6.48, 10.691, 31.076]]}, "superlattice_after_relaxing": {"cell_A": [[8.639, 0.0, 0.0], [0.0, 12.218, 0.0], [0.0, 0.0, 34.315]], "symbols": ["Mg", "Se", "Mg", "Se", "Mg", "Se", "Mg", "Se", "Mg", "Se", "Mg", "Se", "Mg", "Te", "Mg", "Se", "Mg", "Se", "Mg", "Se", "Mg", "Te", "Mg", "Te", "Mg", "Se", "Mg", "Se", "Mg", "Te", "Mg", "Se", "Mg", "Se", "Mg", "Se", "Mg", "Se", "Mg", "Se", "Mg", "Se", "Mg", "Se", "Mg", "Te", "Mg", "Se", "Mg", "Se", "Mg", "Se", "Mg", "Te", "Mg", "Te", "Mg", "Se", "Mg", "Se", "Mg", "Te", "Mg", "Se", "Ga", "Sb", "Ga", "Sb", "Ga", "Sb", "Ga", "Sb", "Ga", "Sb", "Ga", "Sb", "Ga", "Sb", "Ga", "Sb", "Ga", "Sb", "Ga", "Sb", "Ga", "Sb", "Ga", "Sb", "Ga", "Sb", "Ga", "Sb", "Ga", "Sb", "Ga", "Sb", "Ga", "Sb", "Ga", "Sb", "Ga", "Sb", "Ga", "Sb", "Ga", "Sb", "Ga", "Sb", "Ga", "Sb", "Ga", "Sb", "Ga", "Sb", "Ga", "Sb", "Ga", "Sb", "Ga", "Sb", "Ga", "Sb", "Ga", "Sb", "Ga", "Sb", "Ga", "Sb"], "positions_A": [[0.005, 11.996, 1.152], [0.024, 1.341, 3.202], [2.157, 2.818, 3.149], [2.163, 4.438, 1.114], [8.639, -0.123, 5.307], [0.026, 1.354, 7.452], [2.049, 2.986, 7.404], [2.142, 4.389, 5.221], [0.002, 5.904, 1.153], [0.02, 7.535, 3.159], [2.153, 8.996, 3.153], [2.16, 10.542, 1.074], [0.115, 5.976, 5.174], [0.014, 7.53, 7.445], [2.163, 9.245, 7.398], [2.133, 10.598, 5.207], [4.316, 11.99, 1.113], [4.296, 1.341, 3.148], [6.481, 2.717, 3.004], [6.476, 4.439, 1.061], [4.321, 11.99, 5.169], [4.297, 1.362, 7.426], [6.594, 2.892, 7.495], [6.494, 4.402, 5.189], [4.318, 5.917, 1.167], [4.299, 7.535, 3.191], [6.486, 8.96, 3.184], [6.48, 10.534, 1.107], [4.201, 5.947, 5.198], [4.31, 7.53, 7.449], [6.481, 9.223, 7.395], [6.506, 10.595, 5.214], [0.013, 12.066, 9.565], [0.02, 1.352, 11.651], [2.152, 2.826, 11.602], [2.142, 4.414, 9.566], [8.64, -0.151, 13.761], [0.034, 1.324, 15.934], [2.03, 2.99, 15.842], [2.143, 4.383, 13.658], [0.0, 5.878, 9.667], [0.013, 7.527, 11.648], [2.148, 8.991, 11.596], [2.138, 10.592, 9.578], [0.113, 5.952, 13.667], [0.016, 7.535, 15.946], [2.164, 9.264, 15.832], [2.136, 10.586, 13.636], [4.312, 11.971, 9.657], [4.297, 1.357, 11.655], [6.482, 2.736, 11.521], [6.495, 4.413, 9.567], [4.319, 11.972, 13.666], [4.293, 1.368, 15.941], [6.615, 2.872, 15.998], [6.492, 4.393, 13.703], [4.316, 5.857, 9.652], [4.303, 7.522, 11.644], [6.49, 8.971, 11.61], [6.504, 10.591, 9.58], [4.202, 5.926, 13.669], [4.307, 7.532, 15.927], [6.48, 9.232, 15.811], [6.502, 10.587, 13.632], [0.004, 0.105, 18.201], [-0.003, 1.726, 20.295], [2.161, 3.244, 20.326], [2.145, 4.651, 18.102], [-0.0, 0.161, 22.443], [0.0, 1.691, 24.616], [2.16, 3.222, 24.654], [2.162, 4.755, 22.494], [0.0, 0.172, 26.786], [0.0, 1.694, 28.954], [2.16, 3.224, 28.997], [2.159, 4.746, 26.824], [0.001, 0.195, 31.128], [-0.003, 1.619, 33.345], [2.162, 3.124, 33.241], [2.16, 4.766, 31.16], [0.004, 6.164, 18.282], [-0.002, 7.814, 20.331], [2.153, 9.339, 20.322], [2.151, 10.811, 18.141], [0.0, 6.278, 22.487], [0.001, 7.807, 24.645], [2.159, 9.336, 24.66], [2.162, 10.853, 22.491], [0.0, 6.276, 26.801], [0.001, 7.807, 28.957], [2.159, 9.336, 28.992], [2.159, 10.861, 26.824], [0.001, 6.304, 31.122], [-0.002, 7.717, 33.338], [2.159, 9.219, 33.225], [2.16, 10.873, 31.156], [4.314, 0.062, 18.297], [4.324, 1.723, 20.34], [6.48, 3.256, 20.357], [6.493, 4.66, 18.141], [4.32, 0.166, 22.479], [4.319, 1.693, 24.641], [6.48, 3.22, 24.664], [6.477, 4.76, 22.518], [4.319, 0.168, 26.799], [4.319, 1.696, 28.956], [6.48, 3.222, 28.99], [6.48, 4.747, 26.825], [4.319, 0.195, 31.122], [4.325, 1.62, 33.33], [6.48, 3.131, 33.21], [6.48, 4.77, 31.14], [4.314, 6.14, 18.247], [4.321, 7.812, 20.297], [6.486, 9.349, 20.303], [6.486, 10.815, 18.109], [4.319, 6.288, 22.471], [4.319, 7.81, 24.637], [6.481, 9.335, 24.656], [6.478, 10.852, 22.483], [4.319, 6.276, 26.794], [4.319, 7.807, 28.954], [6.48, 9.335, 28.996], [6.48, 10.86, 26.823], [4.319, 6.305, 31.122], [4.321, 7.719, 33.34], [6.48, 9.226, 33.238], [6.48, 10.875, 31.162]]}, "run_times": ["r²SCAN+rVV10 relaxation of a strained layer in VASP, 2 runs (4 to 32 atoms): 118 to 6,720 s each on 16 vCPUs (AMD EPYC).", "r²SCAN and HSE06 levels of a strained layer in VASP, 2 runs (4 to 32 atoms): 167 to 1,420 s each on 16 vCPUs (Intel Xeon).", "r²SCAN levels of a strained layer, without and with spin–orbit coupling, in VASP, 2 runs (4 to 32 atoms): 142 to 481 s each on 16 vCPUs (AMD EPYC).", "r²SCAN relaxation of the superlattice in VASP (128 atoms): 2,512 s on 60 vCPUs (AMD EPYC)."]}